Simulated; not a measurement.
{"formula": "C9H25NOPbSi2", "space_group": "P-1", "property": "refractive index and optical absorption", "method": {"name": "r²SCAN+rVV10 by independent particles, moved to HSE06's gap, without excitons, local fields, phonons or spin–orbit coupling", "program": "dft", "known_error": "In our tests on three crystals of molecules or rare-gas atoms the refractive index was 6 to 9% too high, partly because their relaxed cells are denser than the measured ones."}, "notes": ["If p, d or f levels of Pb form a band edge, spin–orbit coupling mixes them, which can brighten a weak or forbidden transition, though not one that parity forbids, and can shrink the spread between polarisations.", "The onsets rest on HSE06's gap, which is too narrow in such crystals, and leave out excitons, which lower a real edge and so take back much of that error, or reverse it. In our two tests, that gap lay 0.3 and 0.4 eV above the measured edge of absorption.", "Coordinates of k are in the reciprocal axes of the conventional cell.", "The remaining notes are on the crystal's structure and ground state.", "In a crystal of molecules, the gap in r²SCAN+rVV10 was typically 35 to 45% narrower than by G₀W₀ in our tests.", "With spin–orbit coupling a gap in r²SCAN+rVV10 is usually too narrow, so it needn't be nearer the real one than the gap without."], "caution": "Some of these results are doubtful; see the notes after them.", "structure": {"cell": {"a": 7.182, "b": 10.369, "c": 11.415, "alpha": 86.29, "beta": 70.69, "gamma": 70.79}, "sites": [["N", "2i", 0.1579, 0.285, 0.2795], ["H", "2i", 0.028, 0.933, 0.7854], ["H", "2i", 0.0421, 0.1865, 0.717], ["H", "2i", 0.0532, 0.3275, 0.7907], ["H", "2i", 0.0694, 0.0621, 0.0506], ["H", "2i", 0.1295, 0.5141, 0.8685], ["H", "2i", 0.1311, 0.6394, 0.9636], ["H", "2i", 0.1706, 0.0015, 0.3983], ["H", "2i", 0.1508, 0.7416, 0.1395], ["H", "2i", 0.1294, 0.109, 0.5242], ["H", "2i", 0.2417, -0.0037, 0.136], ["H", "2i", 0.2669, 0.6297, 0.8036], ["H", "2i", 0.277, 0.5255, 0.2414], ["H", "2i", 0.2437, 0.7724, 0.3895], ["H", "2i", 0.2997, 0.2573, 0.9182], ["H", "2i", 0.3149, 1.0103, 0.7648], ["H", "2i", 0.3686, 0.9742, 0.466], ["H", "2i", 0.3542, 0.3715, 0.0006], ["H", "2i", 0.3904, 0.2737, 0.5083], ["H", "2i", 0.3659, 0.794, 0.6089], ["H", "2i", 0.3357, 0.8729, 0.8641], ["H", "2i", 0.4254, 0.7158, 0.2394], ["H", "2i", 0.4392, 0.6093, 0.3652], ["H", "2i", 0.4884, 0.194, -0.0067], ["H", "2i", 0.4579, 0.3652, 0.3728], ["H", "2i", 0.4672, -0.0097, 0.862], ["Pb", "2i", 0.1251, 0.5581, 0.5942], ["Si", "2i", 0.1234, 0.2528, 0.1433], ["Si", "2i", 0.3518, 0.1725, 0.328], ["C", "2i", 0.0524, 0.7178, 0.2282], ["C", "2i", 0.1005, 0.0785, 0.1351], ["C", "2i", 0.1242, 0.6205, 0.8722], ["C", "2i", 0.1841, 0.6212, 0.2984], ["C", "2i", 0.2466, 0.0527, 0.4395], ["C", "2i", 0.3316, 0.6831, 0.3248], ["C", "2i", 0.3374, 0.2704, 0.0011], ["C", "2i", 0.4229, 0.9344, 0.8037], ["C", "2i", 0.4689, 0.2632, 0.4077], ["O", "2i", 0.0497, 0.5902, 0.412]], "relaxed_in": "r²SCAN+rVV10", "starting_structure": "a measured one from the Crystallography Open Database"}, "values": {"refractive_index_at_long_wavelengths": 1.64, "electronic_permittivity": 2.68, "refractive_index_at_589_nm": 1.66, "refractive_index_at_589_nm_by_polarisation": {"at 31° from b": 1.64, "at 23° from a": 1.65, "at 54° from c": 1.69}, "birefringence_at_long_wavelengths": 0.046, "birefringence_at_589_nm": 0.052, "abbe_number": 36, "onset_of_direct_absorption_at_1_per_μm_eV": 4.47, "onset_above_band_gap_eV": 0.07, "onset_of_direct_absorption_at_10_per_μm_eV": 4.52, "direct_absorption_at_589_nm_per_μm": 0, "efficiency_of_an_ideal_solar_cell_0.5_μm_thick_by_direct_absorption_percent": 0.0}, "ground_state": {"method": "r²SCAN+rVV10", "program": "dft", "energy_above_hull_meV_per_atom": 122, "magnetic_order": "none"}, "notes_on_the_results": {"notes": ["Every transition is moved up by 0.78 eV, which makes the least direct gap 4.41 eV, as in HSE06. That is also its band gap, to within 0.02 eV.", "The transition across r²SCAN+rVV10's least direct gap, at a point near k = (0.3, −0.04, 0.29), is forbidden or nearly so: its Kane energy 2|p|²/m is under 0.01 eV. The first transition at that point whose mean Kane energy is 1 eV or more lies 2.19 eV higher.", "Some polarisation reaches 1 per μm at 4.44 eV, but from 4.66 to 4.83 eV none does, and only at 5.40 eV do they all. The first polarisation lies at 12° from b and the last nearly perpendicular to the ab plane, 80° apart. In between, the strongest absorption falls back to 0.00 per μm, at 4.74 eV.", "Up to 11 eV, the mean ε₂, smoothed by 0.1 eV, has peaks of 0.44 at 4.6 eV, 1.1 at 5.8 eV and 1.9 at 6.4 eV.", "Spin–orbit coupling, which is left out, narrows the least direct gap by 0.18 eV, and may move the onsets by as much.", "A weaker band lies below the main absorption, and the onset at 1 per μm may be either's.", "The remaining notes are on the crystal's structure and ground state.", "Its volume ends 5% smaller than in the measured structure from which it began. The calculation leaves out thermal and zero-point expansion."]}, "run_times": {"this_property": ["HSE06 single point with band energies (78 atoms, 12 k-points, bands at 9 k-points): 80 s on 32 vCPUs (Intel Xeon).", "r²SCAN+rVV10 single point with independent-particle optics (78 atoms, 32 k-points, 279 bands, k·p interpolation between the k-points): 54 s on 16 vCPUs (Intel Xeon).", "r²SCAN+rVV10 single point with independent-particle optics (78 atoms, 32 k-points, 1 k-point for the optics, 117 empty bands): 52 s on 16 vCPUs (Intel Xeon).", "Together these used 71 vCPU-minutes."]}}